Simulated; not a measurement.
{"formula": "Cu6AlSi", "space_group": "P4/mmm", "property": "plasma frequency and Fermi velocity", "method": {"name": "r²SCAN", "program": "The DFT code and BoltzTraP2 26.3.1", "known_error": "In our tests on 28 metals, its plasma frequencies missed the measured ones by 13% in the median and were mostly too high, most of all in the magnets Fe and FeSn, at 1.7 and 2.6 times the measured."}, "notes": ["BoltzTraP2 interpolated the bands from 1330 irreducible k-points. The sums over the Fermi surface are at 300 K, without spin–orbit coupling. The plasma frequency is Drude's, unscreened. All electrons are taken to have one mean free path λ, which isn't calculated. Correlations that make electrons heavier are left out."], "caution": "The crystal's structure or ground state is in some doubt; see the notes after the results.", "structure": {"cell": {"a": 3.617, "c": 7.234}, "sites": [["Cu", "1a", 0, 0, 0], ["Cu", "1b", 0, 0, 0.5], ["Cu", "4i", 0, 0.5, 0.2559], ["Al", "1c", 0.5, 0.5, 0], ["Si", "1d", 0.5, 0.5, 0.5]], "relaxed_in": "r²SCAN", "starting_structure": "a calculated one from the Alexandria database"}, "values": {"plasma_frequency_eV": 7.34, "rms_fermi_velocity_1e5_m_per_s": 9.54, "resistivity_times_mean_free_path_1e-16_ohm_m2": 9.02, "lowest_plasma_frequency_eV": 6.94, "highest_plasma_frequency_eV": 7.53, "resistivity_times_mean_free_path_along_best_axis_1e-16_ohm_m2": 8.59, "resistivity_times_mean_free_path_along_worst_axis_1e-16_ohm_m2": 10.0}, "ground_state": {"method": "r²SCAN", "program": "dft", "energy_above_hull_meV_per_atom": 22, "magnetic_order": "none"}, "notes_on_the_results": {"notes": ["The plasma frequency is 7.53 eV in the ab plane and 6.94 along c, with a root mean square of 7.34. On their own k-mesh, these sums have 0.27 states per eV and atom at the Fermi level.", "The resistivity times λ is 8.59 × 10⁻¹⁶ Ω m² in the ab plane and 10.0 along c, with a harmonic mean of 9.02.", "The remaining notes are on the crystal's structure and ground state.", "Another structure of this formula, one built by analogy with a form of Cu₆AlGe, in space group Pmm2, lies 10 meV per atom below the crystal."]}, "run_times": {"this_property": ["r²SCAN single point with band energies, 2 runs (8 atoms, 486 k-points): 14 s (bands at 90 k-points) and 21 s (bands at 216 k-points) on 4 vCPUs (AMD EPYC).", "r²SCAN single point with band energies, 6 runs (8 atoms, 486 k-points): from 11 s to 16 s (both of those: bands at 320 k-points) on 16 vCPUs (AMD EPYC), summing to 79 s.", "BoltzTraP2, band interpolation and Boltzmann transport, 4 runs (8 atoms, 5 bands): from 11 s (90 irreducible k-points) to 20 s (1,330 irreducible k-points) on 4 vCPUs (AMD EPYC), summing to 57 s.", "Together these used 27 vCPU-minutes."]}}